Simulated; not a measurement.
{"formula": "NaSrNpBr6", "space_group": "P-31c", "property": "effective masses", "method": {"name": "r²SCAN+rVV10 without spin–orbit coupling or phonons, as the bare bands' conductivity masses, averaged over each edge's carriers at 300 K", "program": "The DFT code and BoltzTraP2 26.3.1"}, "notes": ["A carrier's mass is the harmonic mean over directions.", "The distance to the next band is the least at one k-point, among the states within 0.1 eV of the edge.", "The masses are averaged over magnetic domains.", "A density-of-states mass is that of one band with both spins which would hold as many carriers.", "The moments are held in their order, which a real crystal may have lost at 300 K. Another order, even of nearly the same energy, can halve or double a heavy mass.", "Values are capped at 50 mₑ. A heavier mass is only rough, and the interpolation's noise can make it far too light.", "In reality an actinide's 5f bands are much changed by spin–orbit coupling and by correlation, which are left out, so the figures for any edge that is made of them are only a rough guide.", "The remaining notes are on the crystal's structure and ground state.", "A partly filled 5f shell has several states in r²SCAN, and a calculation can end in one that is up to 0.1 eV per atom above the lowest, with another gap and another ranking of the magnetic orders.", "The ground state's moments on neptunium are the spins alone, without the orbital moments that spin–orbit coupling brings. The real moments on neptunium, and their order, may be quite different, or they may vanish.", "r²SCAN puts the filled 5f levels of neptunium too high and the empty ones too low, so the real gap may be much wider than r²SCAN's, as it was by 1.5 to 2 eV in our tests of three dioxides.", "With spin–orbit coupling a gap in r²SCAN+rVV10 is usually too narrow, so it needn't be nearer the real one than the gap without.", "r²SCAN+rVV10 can choose the wrong magnetic order, or give one to a crystal that really has none."], "caution": "Some of these results are doubtful; see the notes after them.", "values": {"electron_mass_mₑ": "over 50", "electron_masses_by_direction_mₑ": {"in the ab plane": "over 50", "along c": "over 50"}, "electron_density_of_states_mass_mₑ": 18, "effective_density_of_conduction_states_at_300_K_per_cm3": 2e+21, "conduction_bottom_at": "L", "distance_to_the_next_conduction_band_of_its_spin_eV": 0.0, "distance_to_the_conduction_bottom_of_the_other_spin_eV": 0.79, "hole_mass_mₑ": "over 50", "hole_masses_by_direction_mₑ": {"in the ab plane": "over 50", "along c": 49}, "hole_density_of_states_mass_mₑ": 8.6, "effective_density_of_valence_states_at_300_K_per_cm3": 6.3e+20, "valence_top_at": "Γ", "distance_to_the_next_valence_band_of_its_spin_eV": 0.0, "distance_to_the_valence_top_of_the_other_spin_eV": 1.99}, "structure": {"cell": {"a": 7.354, "c": 13.174}, "sites": [["Na", "2c", "1/3", "2/3", 0.25], ["Sr", "2b", 0, 0, 0], ["Np", "2d", "2/3", "1/3", 0.25], ["Br", "12i", 0.0019, 0.348, 0.6261]], "relaxed_in": "r²SCAN+rVV10", "starting_structure": "a calculated one from the Alexandria database"}, "ground_state": {"method": "r²SCAN+rVV10", "program": "dft", "energy_above_hull_meV_per_atom": 58, "magnetic_order": "ferromagnetic", "kind_of_order_is_decided_in_this_method": false}, "notes_on_the_results": {"notes": ["Electrons, whose edge lies at L: 180 mₑ in the ab plane and 330 along c, with a harmonic mean of 210. Their density-of-states mass, that of one band with both spins which would hold as many carriers as all their valleys do, is 18.5 mₑ. At the edge's own wavevector, the next band of its spin lies 0.01 eV higher. Among the states within 0.1 eV of the edge, that vertical distance falls to zero. The other spin's edge lies about 0.79 eV higher.", "Holes, whose edge lies at Γ: 53 mₑ in the ab plane and 49.0 along c, with a harmonic mean of 51. Their density-of-states mass, that of one band with both spins which would hold as many carriers as all their valleys do, is 8.59 mₑ. At the edge's own wavevector, the next band of its spin lies 0.05 eV lower. Among the states within 0.1 eV of the edge, that vertical distance falls to zero. The other spin's edge lies about 1.99 eV lower.", "HSE06 puts the conduction bottom at M, so the electrons' masses may differ from these.", "The gap of these bands, 1.90 eV, is well under HSE06's, 3.75, so their edges may be other states than the real ones, or have other shapes.", "The interpolation failed our checks on a uniform k-mesh of 108 points, so these masses are from one of 256, with any finer points near the band edges.", "The remaining notes are on the crystal's structure and ground state.", "The magnetic order is undecided, since the lowest states are too close to rank with confidence.", "A distortion to a lower symmetry strains the crystal by up to 0.8% and shifts atoms by up to 0.03 Å, which is averaged out in the structure that is given."], "on_the_method": {"known_error": "We have no test on magnets or on bands as narrow as its electrons' and holes', whose masses depend strongly on the functional, and whose real carriers often hop as small polarons."}}, "run_times": {"this_property": ["r²SCAN+rVV10 single point with band energies, 11 runs (18 atoms, 60 k-points, spin-polarised): from 2.0 min (bands at 12 k-points) to 16 min (bands at 320 k-points) on 16 vCPUs (Intel Xeon), summing to 65 min.", "BoltzTraP2, band interpolation and Boltzmann transport, 2 runs (18 atoms, 14 bands): 3 s (39 irreducible k-points) and 5 s (179 irreducible k-points) on 4 vCPUs (AMD EPYC).", "Together these used 17 vCPU-hours."]}}